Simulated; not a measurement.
{"formula": "CrSnRuO6", "space_group": "P4_2nm", "property": "lattice thermal conductivity", "of": {"temperature_K": 600}, "method": {"name": "the phonons' Boltzmann equation with three-phonon, four-phonon and isotope scattering but none by electrons or spins, and wave-like tunnelling between branches, on forces from r²SCAN+U", "program": "The DFT code, phono3py 4.13 and FourPhonon 1.3, with our own scripts for the force constants", "known_error": "In our test of r²SCAN near 300 K on 44 crystals that are bonded in three dimensions, it lay typically 13% above single crystals' measured values and 50% above polycrystals', and one in ten was off by a factor of 2. None of those was a metal or a magnet, or held hydrogen."}, "notes": ["The conductivity is a mean over directions, for the perfect lattice as it is at 0 K, whether or not that survives to this temperature.", "The force constants were fitted to the forces in 78 randomly displaced supercells, without the long-range forces of Born charges, which need a gap.", "The forces are those of the ferrimagnetic state that was calculated, at 0 K. Heat that the spins carry is left out, and so is their scattering of phonons. That scattering would lower the lattice's part, above all where the spins are disordered.", "The strongest bonds set the cubic forces' share, which says little of a loosely held atom.", "The carriers' medians are weighted by the heat that each mode carries, and that of the free path needn't be the product of the other two. These medians follow whichever modes still carry the heat, so more scattering can raise them.", "Branches are counted from the lowest at each wavevector.", "The phonons' mesh has 405 wavevectors, and a listed mode's share of the heat is that of all its equivalent wavevectors together. The modes nearest Γ also stand for the longer waves that the mesh misses, so their shares, and those of the lowest frequencies, depend on the mesh.", "Tunnelling between branches is in the conductivity, and is left out of the shares of the heat and of the medians.", "The crystal is taken as perfectly ordered, and any mixing of its elements on one kind of site, as in a solid solution, would usually lower the conductivity, and greatly if their masses differ widely.", "The heat capacity and the diffusivity too are the vibrations' alone.", "The supercells' electrons are smeared by 0.2 eV, which weakens any anomaly that comes from the Fermi surface.", "Wavevectors q are in the reciprocal axes of the conventional cell.", "The values leave out spin–orbit coupling.", "The remaining notes are on the crystal's structure and ground state.", "The magnetic orders were compared without spin–orbit coupling, which is strong on Ru, and can change which is lowest.", "r²SCAN+U can choose the wrong magnetic order, or give one to a crystal that really has none."], "caution": "Some of these results are doubtful; see the notes after them.", "structure": {"cell": {"a": 4.614, "c": 9.216}, "sites": [["Cr", "2a", 0, 0, 0], ["Sn", "2a", 0, 0, 0.3306], ["Ru", "2a", 0, 0, 0.6644], ["O", "4c", 0.1857, 0.1857, 0.8306], ["O", "4c", 0.1974, 0.1974, 0.506], ["O", "4c", 0.199, 0.199, 0.1598]], "relaxed_in": "r²SCAN+U (U = 1 eV on Cr)", "starting_structure": "a calculated one from the Alexandria database"}, "values": {"conductivity_W_per_m_K": 10, "conductivity_by_axis_W_per_m_K": {"a": 9.3, "b": 9.3, "c": 12}, "isotopically_pure_conductivity_W_per_m_K": 10, "conductivity_in_100_nm_grains_W_per_m_K": 6.6, "conductivity_by_axis_within_one_100_nm_grain_W_per_m_K": {"a": 6.4, "b": 6.4, "c": 7.1}, "frequency_below_which_heat_is_carried_in_100_nm_grains_cm-1": {"50%": 104, "90%": 255}, "percent_of_heat_by_the_lowest_three_branches_in_100_nm_grains": 61, "lattice_thermal_diffusivity_mm2_per_s": 2.9, "isochoric_heat_capacity_MJ_per_m3_K": 3.48, "heat_carriers": {"median_free_path_nm": 47, "median_speed_km_per_s": 3.8, "median_lifetime_ps": 9.2, "percent_of_heat_capacity_that_carries_half_the_heat": 0.72}, "frequency_below_which_heat_is_carried_cm-1": {"50%": 81, "90%": 209}, "percent_of_heat_by_frequency_cm-1": {"0 to 50": 20, "50 to 100": 42, "100 to 150": 21, "150 to 200": 6, "200 to 250": 4, "250 to 300": 3, "over 300": 4}, "percent_of_heat_by_branch": {"1": 33, "2": 18, "3": 22, "4": 4, "5": 7, "6": 1, "7 to 54": 15}, "modes_that_carry_the_most_heat": [{"branch": 3, "at": "q = (1/9, 0, 1/5)", "equivalent_wavevectors": 8, "frequency_cm-1": 82, "speed_km_per_s": 7.5, "lifetime_ps": 15, "percent_of_heat": 5.7}, {"branch": 3, "at": "q = (0, 0, 1/5)", "equivalent_wavevectors": 2, "frequency_cm-1": 61, "speed_km_per_s": 8.3, "lifetime_ps": 44, "percent_of_heat": 5.5}, {"branch": 1, "at": "q = (1/9, 0, 0)", "equivalent_wavevectors": 4, "frequency_cm-1": 34, "speed_km_per_s": 4.1, "lifetime_ps": 66, "percent_of_heat": 4.7}, {"branch": 3, "at": "q = (1/9, 0, 0)", "equivalent_wavevectors": 4, "frequency_cm-1": 51, "speed_km_per_s": 6.3, "lifetime_ps": 20, "percent_of_heat": 3.3}, {"branch": 1, "at": "q = (1/9, 0, 1/5)", "equivalent_wavevectors": 8, "frequency_cm-1": 41, "speed_km_per_s": 3.7, "lifetime_ps": 35, "percent_of_heat": 3.3}, {"branch": 1, "at": "q = (1/9, 1/9, 1/5)", "equivalent_wavevectors": 8, "frequency_cm-1": 41, "speed_km_per_s": 3.5, "lifetime_ps": 36, "percent_of_heat": 2.8}, {"branch": 2, "at": "q = (0, 0, 1/5)", "equivalent_wavevectors": 2, "frequency_cm-1": 30, "speed_km_per_s": 4.1, "lifetime_ps": 77, "percent_of_heat": 2.3}, {"branch": 1, "at": "q = (0, 0, 1/5)", "equivalent_wavevectors": 2, "frequency_cm-1": 30, "speed_km_per_s": 4.1, "lifetime_ps": 77, "percent_of_heat": 2.3}], "heat_capacity_weighted_anharmonic_linewidth_percent_of_frequency": 2.1, "cubic_forces_at_classical_thermal_displacements_percent_of_harmonic": 21, "four_phonon_percent_of_heat_carrying_phonons_scattering": 5, "tunnelling_percent_of_conductivity": 5}, "ground_state": {"method": "r²SCAN+U", "program": "dft", "energy_above_hull_meV_per_atom": 39, "magnetic_order": "ferrimagnetic"}, "notes_on_the_results": {"notes": ["In r²SCAN+U the crystal has no gap, or one of under 0.1 eV. Heat that electrons carry, which is most of a good metal's, is left out, and so is their scattering of phonons. In our test, InAs, InSb and black phosphorus, whose calculated gaps are under 0.1 eV, came within 13% of their measured conductivities. Cu, TiC and θ-TaN came within 15% of the lattice's part in published calculations that have that scattering, but W was 4 times as high. Al was about 2 to 3.5 times as high as published even without it. TiN, HfN, TaC and NbC, which were checked for their high values, were 4 to 9 times as high as published lattice parts.", "The conductivity would be 5% higher without four-phonon scattering, and unchanged in the relaxation-time approximation.", "Our own correction for the longest sound waves, which phono3py's mesh samples poorly, gives 14% of the conductivity.", "The grains' walls are taken to scatter every phonon. The conductivity in grains includes 0.50 W/(m K) of tunnelling, which was calculated again with the walls' scattering added to the modes' widths. The values by axis within one grain include tunnelling.", "Tunnelling isn't calculated again for the mean values without four-phonon scattering and with one isotope of each element, but is held at 0.50 W/(m K).", "By the fitted force constants, the lowest optical mode at Γ is 113 cm⁻¹, moving the atoms mostly perpendicular to c, with 67% of its kinetic energy on Sn and 25% on Ru; and the lowest mode of the waves that double the cell, at Z, is 72 cm⁻¹, moving the atoms mostly perpendicular to c, with 41% of its kinetic energy on Sn, 27% on Ru, 20% on O and 12% on Cr. A mode can be low because its atoms are heavy, so these shares needn't show which atom is held most loosely.", "A separate calculation of its harmonic spectrum, by frozen waves, found no imaginary mode at its own wavevectors.", "The remaining notes are on the crystal's structure and ground state.", "The crystal has moments on Ru, which has no U, and in our tests on such compounds so narrow a gap in r²SCAN+U was typically a seventh of HSE06's."]}, "run_times": {"this_property": ["Drawing of randomly displaced supercells: 2 s on 4 vCPUs (AMD EPYC).", "r²SCAN+U single point, 82 runs (spin-polarised): from 43 s (54 atoms, 36 k-points) to 9.2 min (90 atoms, 4×4×4 k-mesh) on 16 vCPUs, summing to 3.5 h.", "phono3py and FourPhonon, phonon Boltzmann transport with three-phonon scattering and randomly sampled four-phonon processes, after a fit of force constants to given forces (18 atoms, 405 three-phonon q-points): 3.2 min on 16 vCPUs (AMD EPYC).", "Together these used 57 vCPU-hours."]}}